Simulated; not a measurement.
{"formula": "MgAu6Ge", "space_group": "I4/mmm", "property": "band gap", "method": {"name": "HSE06, without phonons or spin–orbit coupling", "program": "dft", "known_error": "In our tests HSE06 closed several narrow gaps, of up to 0.3 eV, and an optical one of 0.75 eV. A zero can also be false where the real crystal has a lower symmetry."}, "structure": {"cell": {"a": 4.983, "c": 11.474}, "sites": [["Mg", "2a", 0, 0, 0], ["Au", "4e", 0, 0, 0.2464], ["Au", "8g", 0, 0.5, 0.123], ["Ge", "2b", 0, 0, 0.5]], "relaxed_in": "r²SCAN", "starting_structure": "a calculated one from the Alexandria database"}, "values": {"band_gap_eV": 0.0, "band_gap_with_spin_orbit_eV": null}, "ground_state": {"method": "r²SCAN", "program": "dft", "energy_above_hull_meV_per_atom": 92, "band_gap_eV": 0.0, "band_gap_with_spin_orbit_eV": 0.0, "magnetic_order": "none"}, "notes_on_the_results": {"notes": ["HSE06 with spin–orbit coupling wasn't run, since so plain a metal would have no gap with it either.", "The remaining notes are on the crystal's structure and ground state.", "The crystal's relaxation began in space group Fmmm with 8 atoms in the primitive cell, and ended within 0.03 Å of the higher symmetry of space group I4/mmm."]}, "run_times": {"this_property": ["HSE06 single point with band energies (8 atoms, 128 k-points, bands at 7 k-points): 22 s on 16 vCPUs (AMD EPYC)."]}}